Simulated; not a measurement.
{"formula": "Mg4Sb2O", "space_group": "I4/mmm", "property": "electronic permittivity and Born charges", "method": {"name": "HSE06 perturbation theory, with the ions held, on the structure from r²SCAN", "program": "dft", "known_error": "In our tests of HSE06 on 19 crystals without moments, the electronic permittivity was typically 2% from the measured one, and at worst 35% too low."}, "notes": ["The indices and the reflectance, at normal incidence, hold well below the gap and above the vibrations, and the polarisability is by Clausius and Mossotti's relation. A single permittivity is a mean over directions, and the single index and the reflectance follow from the mean electronic permittivity. The principal indices are listed lowest first, and the birefringence is their spread.", "Tensors have x along a and y in the plane of a and b, and a Born tensor is that of the atom at its site's listed position, with a row for each direction of the field. An element's sites are numbered in the structure's order.", "The structure's stability wasn't tested in HSE06.", "The values leave out spin–orbit coupling."], "caution": "Some of these results are doubtful; see the notes after them.", "values": {"electronic_permittivity": 10.1, "refractive_index": 3.17, "principal_refractive_indices": [3.145, 3.145, 3.224], "birefringence": 0.079, "reflectance_below_the_gap": 0.271, "electronic_polarisability_Å3_per_formula_unit": 24.1, "electronic_permittivity_tensor": [[9.89, 0, 0], [0, 9.89, 0], [0, 0, 10.4]], "born_charges_e": [{"site": "Mg1", "mean": 2.43, "tensor": [[2.91, 0, 0], [0, 1.43, 0], [0, 0, 2.95]]}, {"site": "Mg2", "mean": 2.59, "tensor": [[2.83, 0, 0], [0, 2.83, 0], [0, 0, 2.1]]}, {"site": "Sb", "mean": -3.16, "tensor": [[-3.15, 0, 0], [0, -3.15, 0], [0, 0, -3.18]]}, {"site": "O", "mean": -3.72, "tensor": [[-3.7, 0, 0], [0, -3.7, 0], [0, 0, -3.74]]}]}, "structure": {"cell": {"a": 4.317, "c": 14.433}, "sites": [["Mg", "4c", 0, 0.5, 0], ["Mg", "4e", 0, 0, 0.1559], ["Sb", "4e", 0, 0, 0.356], ["O", "2a", 0, 0, 0]], "relaxed_in": "r²SCAN", "starting_structure": "a calculated one from the Alexandria database"}, "ground_state": {"method": "r²SCAN", "program": "dft", "energy_above_hull_meV_per_atom": 102, "magnetic_order": "none"}, "notes_on_the_results": {"notes": ["Those differ slightly, which adds to the error of any difference between the runs, and can by itself fail a check.", "The field's first k-mesh was too coarse, so HSE06's response is from a finer one.", "Where the gap without exact exchange is narrow or closed, as it is here, HSE06's electronic permittivity can be far off.", "The remaining notes are on the crystal's structure and ground state.", "Without spin–orbit coupling, a narrow gap in r²SCAN of a compound of Sb, Te, Hg or Tl can be too wide as well as too narrow."]}, "run_times": {"this_property": ["HSE06 single point (7 atoms, 75 k-points): 11 s on 16 vCPUs (Intel Xeon).", "HSE06 DFPT permittivity and Born charges with their ground state (7 atoms, 75 k-points): 6.9 min on 16 vCPUs (Intel Xeon).", "r²SCAN DFPT permittivity and Born charges with their ground state (7 atoms, 75 k-points): 47 s on 4 vCPUs (Intel Xeon).", "r²SCAN DFPT permittivity and Born charges with their ground state (7 atoms, 147 k-points, 10×10×10 k-mesh for the density and further k-points of its own for the field's response): 65 s on 4 vCPUs (Intel Xeon).", "HSE06 DFPT permittivity and Born charges with their ground state (7 atoms, 243 k-points, further k-points of its own for the field's response): 2.6 min on 32 vCPUs (Intel Xeon).", "Together these used 3.4 vCPU-hours."]}}